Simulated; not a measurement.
{"formula": "MoSi2", "space_group": "P6_222", "property": "point defect", "of": {"defect": "Ge on Si's site"}, "method": {"name": "r²SCAN supercell at one k-point, searched from several starting structures in PBEsol, corrected for its size, and set against HSE06's band edges, with the energies of the states that are stable or nearly so from a larger supercell of 162 atoms", "program": "VASP 6.6.1, with our DFT code for the band edges and the permittivity, and pydefect 0.10.1 for the correction", "known_error": "This sort of defect wasn't checked systematically, but donors' levels deeper than 0.1 eV were 0.4 eV from measured ones on average, and anion vacancies' 0.6 eV; formation energies were 0.5 eV off for Schottky and Frenkel pairs, nearly all in halides, and a like calculation of neutral oxygen vacancies was 0.8 eV off; those tests had no larger supercell."}, "notes": ["Charges from +2 to −2 were calculated, in a supercell of 72 atoms whose images lie 10.3 Å apart. There, at one mean-value k-point, away from Γ, VASP relaxed 20 defect structures with PBEsol, and then, with r²SCAN, the best at each charge that the defect held. A relaxation stops, often at its first step in the second functional, once it is predicted to gain under 4 meV more in the first or 8 meV in the second, and that gain is counted. One that runs out of steps may have up to 50 meV left. The size correction (after Kumagai and Oba) uses a static permittivity of 47 to 55 by axis.", "The remaining notes are on the crystal's structure and ground state.", "A real form can lie above another if it is made at high pressure or temperature. DFT can also misrank two forms, as r²SCAN puts rutile above anatase, and hcp Co above bcc.", "In an intermetallic compound, boride, carbide or silicide of a transition metal, the gap in r²SCAN can be too wide as well as too narrow."], "caution": "Some of these results are doubtful; see the notes after them.", "values": {"host_band_gap_eV": 0.54, "stable_charges": [0], "transition_levels": [], "formation_energy_with_fermi_level_at_valence_band_top_eV": {"0": 0.39, "-2": 2.33}, "formation_energy_with_fermi_level_in_mid_gap_eV": 0.39, "growth_for_these_energies": {"favours_the_defect": "most", "chemical_potentials_from_elements_at_0_K_eV": {"Ge": -0.11, "Si": -0.49}, "in_equilibrium_with": ["solid MoGeSi from Alexandria"]}}, "structure": {"cell": {"a": 4.584, "c": 6.576}, "sites": [["Mo", "3c", 0.5, 0, 0], ["Si", "6i", 0.1639, 0.3278, 0]], "relaxed_in": "r²SCAN", "starting_structure": "a calculated one from the Materials Project"}, "ground_state": {"method": "r²SCAN", "program": "our DFT code", "energy_above_hull_meV_per_atom": 30, "magnetic_order": "none"}, "notes_on_the_results": {"notes": ["Aligned by the mean electrostatic potential, HSE06's valence-band top lies 0.21 eV below r²SCAN's, and its conduction-band bottom 0.17 eV above r²SCAN's, whose gap is 0.16 eV with the supercell's settings. Unless it is said below, a deep level stays put while those edges move, so its depth changes by that edge's shift.", "With r²SCAN, VASP also relaxed the states that are stable or nearly so in a larger supercell, of 162 atoms whose images lie 13.2 Å apart, and corrected them likewise. That changed their energies by 0.00 eV at 0. The results include those changes, while the structures and any other state's energy are the first cell's. Counting from the valence-band top, the first cell alone gave no level in the gap.", "The defect is neutral at every Fermi level, with no level in the gap. No negative state was found to be stable in the gap (though the crossing (0/−2) lies only 0.43 eV inside the conduction band).", "At a charge of 0, it has 5 Mo at 2.58 to 2.70 Å and 7 Si at 2.58 to 3.14 Å, where Si had 7 Si at 2.55 to 3.14 Å and 5 Mo at 2.57 to 2.67 Å.", "At a charge of −2, where it isn't stable, the last carriers may be the band's own, which only so small a cell holds near the defect. An electron that might trap itself beside it wasn't sought. Only the nearest neighbours are listed, so longer bonds may be left out.", "The remaining notes are on the crystal's structure and ground state.", "The crystal lies 30 meV per atom above another structure of this formula, a measured one (COD 1010282) in space group I4/mmm."]}, "run_times": {"this_property": ["Our DFT code, r²SCAN single point (9 atoms, 100 k-points): 3 s on 4 vCPUs (Intel Xeon 6975P-C).", "Our DFT code, HSE06 single point with band energies (9 atoms, 144 k-points, bands at 1 k-point): 24 s on 16 vCPUs (AMD EPYC).", "Our DFT code, r²SCAN single point with band energies (9 atoms, 245 k-points, bands at 4 k-points): 6 s on 4 vCPUs (AMD EPYC).", "Our DFT code, r²SCAN DFPT Γ-point phonons, permittivity and Born charges with their ground state (9 atoms, 384 k-points, 1,152-point k-mesh for the density and further k-points of its own for the field's response): 2.8 min on 4 vCPUs (Intel Xeon Platinum 8488C).", "pydefect, finite-size charge corrections, 20 runs: 1 to 2 s each on 4 vCPUs (AMD EPYC), summing to 31 s.", "Its runs, timed or not, include those on the perfect crystal, and any on an element, but not those behind its hull of competing phases."]}}